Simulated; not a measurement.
{"material": "ZrVSi on diamond(001)", "family": "contacts to diamond", "design": {"semiconductor": "diamond", "face": "(001)", "contact": "ZrVSi", "termination": null}, "name": "ZrVSi on diamond(001)", "semiconductor": "diamond", "semiconductor_face": "(001)", "contact": "ZrVSi", "contact_structure": "relaxed from COD 9008332", "contact_space_group": "P4/nmm", "spin": "none, so any magnetic order is left out", "terminating_element": null, "segregated_element": null, "method": "Periodic cells of alternating semiconductor and contact, each with two interfaces and its own orientation of the contact, which takes the strain. The learned potential PET-MAD chose each cell's endings and arrangement. Our DFT code then relaxed all but the semiconductor's middle in r²SCAN (PAW, 480 eV). A barrier joins r²SCAN's Fermi level to the bulk's HSE06 band edges through the electrostatic potential in that middle, with spin–orbit coupling in the valence edge. It and the interface energy are means of the cell's two interfaces. The interface energy is against the bulk semiconductor and the strained contact, whose strain energy is the learned potential's, at the chemical potentials given, which are in the middle of any range that is left free, and against the pure element for any added atoms. That with no reservoir has each cell at the potentials that favour it least, of those that the two crystals allow. A relaxation has settled once its forces are under 0.12 eV/Å and the next step promises under 0.03 eV, or once they are under 0.35 eV/Å and two steps have gained under 0.03 eV.", "check_against_measurements": {"summary": "This method failed its comparison with measurements on such contacts. Against published hole barriers of 38 contacts on bare or terminated diamond, it was 0.62 eV off (root mean square), and 0.31 eV too high on average. The difference between two contacts or terminations was 0.66 eV off, which ties with the 0.67 eV of predicting none. Compounds and interface energies are unchecked. That comparison came before terminated faces were made to keep their order, and a rerun of most of those cases was no better. The calculated gap is 5.30 eV, against a measured 5.47 (as quoted by Baumann and Nemanich, Journal of Applied Physics 83, 2072, 1998). So these values are this method's, and aren't known to be a real contact's.", "properties": {}}, "notes": ["with one cell, the barrier is that of the arrangement found, and another search could give a different one", "every interface is clean and at 0 K; the search lets the outer 3 to 4 Å of each crystal mix, which for a reactive metal can take up most or all of the contact, as that may be only 11 Å thick", "the search is short and can miss the lowest arrangement, and the barriers have no image lowering or band bending", "the k-mesh is shifted to leave out the zone's centre, so states at a band's very edge aren't sampled; a negative barrier means that the Fermi level lies in the band, and its size is rough", "VASP supplied the band edges' small steps from the k-mesh to the true extrema, and the spin–orbit shift"], "electron_barrier_eV": 4.0, "hole_barrier_eV": 1.3, "hse06_band_gap_eV": 5.3, "interface_energy_J_per_m2": 3.2, "interface_energy_with_no_reservoir_J_per_m2": 3.2, "values_are": "means over the cells", "cells_without_a_result": 0, "barrier_standard_error_eV": 0.14, "barrier_standard_error_is": "from the 0.14 eV by which such a contact's cells usually scatter", "chemical_potentials_against_the_elements_eV": {"C": 0.0, "Zr": -0.81, "V": -0.81, "Si": -0.81}, "cells": [{"contact_face": "(001)", "contact_strains_percent": [-3.2, -3.2], "area_angstrom2": 25.4, "formula": "C76Si8V8Zr8", "electron_barrier_eV": 4.0, "hole_barrier_eV": 1.3, "interface_energy_J_per_m2": 3.2, "k_mesh": [6, 6, 1], "largest_force_eV_per_angstrom": 0.154, "relaxation_settled": true, "thickest_mixed_layer_angstrom": 0.0, "contact_atoms": 24, "contact_atoms_over_3.6_angstrom_from_the_semiconductors": 16, "structure_from_the_learned_potential": {"lattice_angstrom": [[5.035, 0.0, 0.0], [0.0, 5.035, 0.0], [-1.255, -1.257, 32.551]], "species": ["V", "V", "V", "V", "Si", "Si", "Zr", "Zr", "C", "C", "C", "C", "C", "C", "C", "C", "C", "C", "C", "C", "C", "C", "C", "C", "C", "C", "C", "C", "C", "C", "C", "C", "C", "C", "C", "C", "C", "C", "C", "C", "C", "C", "C", "C", "C", "C", "C", "C", "C", "C", "C", "C", "C", "C", "C", "C", "C", "C", "C", "C", "C", "C", "C", "C", "C", "C", "C", "C", "C", "C", "C", "C", "C", "C", "C", "C", "C", "C", "C", "C", "C", "C", "C", "C", "Zr", "Zr", "Si", "Si", "V", "V", "V", "V", "Si", "Si", "Zr", "Zr", "Zr", "Zr", "Si", "Si"], "cartesian_positions_angstrom": [[1.248, 2.522, -12.604], [3.773, 2.509, -12.602], [3.786, 5.018, -12.604], [1.261, 5.032, -12.602], [2.52, 1.254, -10.887], [5.038, 3.772, -10.845], [5.035, 1.258, -9.792], [2.517, 3.774, -9.572], [1.259, 0.416, -7.962], [1.255, 2.099, -7.967], [3.776, 0.416, -7.963], [3.781, 2.099, -7.967], [2.517, 2.426, -7.157], [2.517, 0.09, -7.156], [-0.0, 0.082, -7.138], [5.034, 2.436, -7.136], [2.516, 3.774, -6.313], [-0.001, 3.774, -6.312], [2.519, 1.26, -6.149], [5.036, 1.258, -6.144], [1.261, 3.779, -5.39], [3.773, 3.78, -5.392], [1.257, 1.261, -5.302], [3.779, 1.259, -5.299], [1.255, 2.527, -4.449], [1.256, 5.03, -4.452], [3.78, 5.027, -4.448], [3.779, 2.529, -4.448], [2.518, 2.518, -3.561], [2.518, 0.0, -3.561], [0.0, 2.518, -3.561], [0.0, 0.0, -3.561], [2.518, 3.777, -2.67], [2.518, 1.259, -2.67], [0.0, 3.777, -2.67], [0.0, 1.259, -2.67], [3.777, 1.259, -1.78], [3.777, 3.777, -1.78], [1.259, 1.259, -1.78], [1.259, 3.777, -1.78], [3.777, 2.518, -0.89], [3.777, 5.036, -0.89], [1.259, 2.518, -0.89], [1.259, 5.036, -0.89], [0.0, 0.0, 0.0], [0.0, 2.518, 0.0], [2.518, 0.0, 0.0], [2.518, 2.518, 0.0], [0.0, 1.259, 0.89], [0.0, 3.777, 0.89], [2.518, 1.259, 0.89], [2.518, 3.777, 0.89], [1.259, 3.777, 1.78], [1.259, 1.259, 1.78], [3.777, 3.777, 1.78], [3.777, 1.259, 1.78], [1.259, 0.0, 2.67], [1.259, 2.518, 2.67], [3.777, 0.0, 2.67], [3.777, 2.518, 2.67], [2.518, 2.518, 3.561], [2.518, 0.0, 3.561], [5.036, 2.518, 3.561], [5.036, 0.0, 3.561], [5.029, 3.776, 4.452], [5.025, 1.26, 4.454], [2.528, 3.776, 4.449], [2.524, 1.26, 4.446], [1.258, 3.779, 5.29], [1.259, 1.26, 5.295], [3.778, 3.772, 5.391], [3.768, 1.262, 5.389], [1.26, 5.037, 6.133], [1.256, 2.52, 6.142], [3.775, 0.0, 6.309], [3.778, 2.518, 6.317], [0.082, 0.004, 7.127], [2.433, -0.003, 7.129], [2.426, 2.51, 7.149], [0.092, 2.525, 7.149], [0.419, 3.786, 7.951], [2.103, 3.775, 7.962], [0.426, 1.261, 7.951], [2.104, 1.249, 7.963], [3.78, 2.514, 9.566], [1.261, 5.029, 9.786], [3.78, 5.03, 10.837], [1.262, 2.512, 10.88], [2.524, 3.775, 12.592], [2.523, 1.251, 12.592], [5.032, 1.247, 12.592], [5.032, 3.773, 12.593], [1.262, 5.029, 14.397], [3.78, 2.511, 14.398], [1.262, 2.512, 15.241], [3.779, 5.03, 15.24], [1.263, 5.03, 17.302], [3.781, 2.513, 17.302], [1.264, 2.512, 18.146], [3.782, 5.031, 18.147]]}, "structure_relaxed_in_r2scan": {"lattice_angstrom": [[5.035, 0.0, 0.0], [0.0, 5.035, 0.0], [-1.261, -1.258, 32.344]], "species": ["V", "V", "V", "V", "Si", "Si", "Zr", "Zr", "C", "C", "C", "C", "C", "C", "C", "C", "C", "C", "C", "C", "C", "C", "C", "C", "C", "C", "C", "C", "C", "C", "C", "C", "C", "C", "C", "C", "C", "C", "C", "C", "C", "C", "C", "C", "C", "C", "C", "C", "C", "C", "C", "C", "C", "C", "C", "C", "C", "C", "C", "C", "C", "C", "C", "C", "C", "C", "C", "C", "C", "C", "C", "C", "C", "C", "C", "C", "C", "C", "C", "C", "C", "C", "C", "C", "Zr", "Zr", "Si", "Si", "V", "V", "V", "V", "Si", "Si", "Zr", "Zr", "Zr", "Zr", "Si", "Si"], "cartesian_positions_angstrom": [[1.259, 2.515, -12.524], [3.782, 2.518, -12.524], [3.779, 5.035, -12.524], [1.256, 5.032, -12.524], [2.519, 1.257, -10.819], [5.037, 3.775, -10.787], [5.037, 1.257, -9.735], [2.519, 3.775, -9.507], [1.264, 0.399, -7.966], [1.263, 2.117, -7.967], [3.775, 0.399, -7.968], [3.776, 2.116, -7.966], [2.519, 2.426, -7.142], [2.52, 0.086, -7.141], [0.001, 0.076, -7.139], [5.037, 2.438, -7.138], [2.518, 3.774, -6.314], [0.001, 3.776, -6.322], [2.517, 1.256, -6.143], [5.035, 1.257, -6.151], [1.259, 3.774, -5.393], [3.777, 3.774, -5.393], [1.259, 1.256, -5.297], [3.775, 1.258, -5.298], [1.258, 2.525, -4.452], [1.258, 5.023, -4.451], [3.777, 5.024, -4.452], [3.777, 2.525, -4.45], [2.518, 2.518, -3.561], [2.518, 0.0, -3.561], [0.0, 2.518, -3.561], [0.0, 0.0, -3.561], [2.518, 3.777, -2.67], [2.518, 1.259, -2.67], [0.0, 3.777, -2.67], [0.0, 1.259, -2.67], [3.777, 1.259, -1.78], [3.777, 3.777, -1.78], [1.259, 1.259, -1.78], [1.259, 3.777, -1.78], [3.777, 2.518, -0.89], [3.777, 5.036, -0.89], [1.259, 2.518, -0.89], [1.259, 5.036, -0.89], [0.0, 0.0, 0.0], [0.0, 2.518, 0.0], [2.518, 0.0, 0.0], [2.518, 2.518, 0.0], [0.0, 1.259, 0.89], [0.0, 3.777, 0.89], [2.518, 1.259, 0.89], [2.518, 3.777, 0.89], [1.259, 3.777, 1.78], [1.259, 1.259, 1.78], [3.777, 3.777, 1.78], [3.777, 1.259, 1.78], [1.259, 0.0, 2.67], [1.259, 2.518, 2.67], [3.777, 0.0, 2.67], [3.777, 2.518, 2.67], [2.518, 2.518, 3.561], [2.518, 0.0, 3.561], [5.036, 2.518, 3.561], [5.036, 0.0, 3.561], [5.029, 3.776, 4.45], [5.031, 1.259, 4.45], [2.526, 3.776, 4.452], [2.528, 1.259, 4.45], [1.259, 3.777, 5.3], [1.262, 1.257, 5.298], [3.779, 3.774, 5.39], [3.78, 1.257, 5.388], [1.26, 5.036, 6.156], [1.258, 2.516, 6.143], [3.776, -0.001, 6.316], [3.774, 2.514, 6.31], [0.074, -0.003, 7.137], [2.443, 0.001, 7.139], [2.428, 2.518, 7.141], [0.086, 2.518, 7.14], [0.399, 3.772, 7.966], [2.117, 3.774, 7.964], [0.398, 1.26, 7.963], [2.116, 1.263, 7.965], [3.775, 2.517, 9.505], [1.258, 5.035, 9.734], [3.776, 5.035, 10.787], [1.258, 2.517, 10.819], [2.518, 3.779, 12.525], [2.517, 1.256, 12.525], [5.034, 1.255, 12.525], [5.035, 3.778, 12.525], [1.258, 5.035, 14.315], [3.776, 2.517, 14.306], [1.258, 2.517, 15.142], [3.776, 5.035, 15.136], [1.258, 5.035, 17.206], [3.776, 2.517, 17.208], [1.258, 2.517, 18.04], [3.776, 5.035, 18.03]]}}], "run_times": ["structure search with the learned potential PET-MAD (100 atoms): 695 s on 16 vCPUs (AMD EPYC).", "r²SCAN relaxation in our DFT code (100 atoms): 185 s on 16 vCPUs (AMD EPYC).", "r²SCAN single point in our DFT code (100 atoms): 124 s on 16 vCPUs (AMD EPYC)."]}